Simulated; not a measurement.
{"formula": "RbCe2AgSe4", "space_group": "Cmcm", "property": "magnetic ground state among collinear orders", "method": {"name": "r²SCAN+rVV10", "program": "dft", "known_error": "On compounds of Ce, Yb and the actinides in our tests, it told rightly whether a magnet has a net moment or is an antiferromagnet in 29 of 41, and gave moments to 30 of 43 that have no magnetic order. Its competing phases and elements may have used any of our builds. Put on one zero, their energies agreed within 0.13 meV per atom in nine of ten, but about one magnetic run in fifty ended in another state."}, "notes": ["The moments are spins alone, and a site's is that within a sphere whose radius is about 0.4 of its atom's shortest bond.", "r²SCAN leaves the 4f electron of trivalent Ce at the Fermi level, which can make an insulator a metal. A partly filled 4f shell has several states in r²SCAN, and a calculation can end in one that is up to 0.1 eV per atom above the lowest.", "Beside the open 4f shell of trivalent Ce, Eu or Yb, the gap in r²SCAN+rVV10 usually opens at the 4f levels, and was 4 to 8 times too narrow in our tests on five oxides.", "The moment on Ce is the spin alone, without the orbital moment, which opposes the spin and is usually larger."], "caution": "Some of these results are doubtful; see the notes after them.", "values": {"magnetic_order": "antiferromagnetic", "kind_of_order_is_decided_in_this_method": false, "net_moment_μB_per_formula_unit": 0.0, "site_moments_μB": {"Ce": [1.02, -1.02]}, "list_of_orders": [{"order": "the ground state's order (spins opposed in all of the Ce–Ce pairs at 4.30 Å, none at 4.35 Å, all at 4.48 Å, all at 5.55 Å and all at 6.12 Å)", "energy_meV_per_magnetic_atom": -1.2}, {"order": "spins opposed in none of the Ce–Ce pairs at 4.30 Å, all at 4.35 Å, half at 4.48 Å, all at 5.55 Å and all at 6.12 Å", "energy_meV_per_magnetic_atom": -1.1}, {"order": "spins opposed in none of the Ce–Ce pairs at 4.30 Å, all at 4.35 Å, half at 4.48 Å, none at 5.55 Å and all at 6.12 Å", "energy_meV_per_magnetic_atom": -1.0}, {"order": "spins opposed in all of the Ce–Ce pairs at 4.30 Å, none at 4.35 Å, all at 4.48 Å, none at 5.55 Å and all at 6.12 Å", "energy_meV_per_magnetic_atom": -0.9}, {"order": "parallel spins", "energy_meV_per_magnetic_atom": 0}]}, "structure": {"cell": {"a": 4.349, "b": 14.51, "c": 14.949}, "sites": [["Rb", "4c", 0, 0.116, 0.25], ["Ag", "4c", 0, 0.8409, 0.25], ["Ce", "8f", 0, 0.3676, 0.0645], ["Se", "4a", 0, 0, 0], ["Se", "4c", 0, 0.4417, 0.25], ["Se", "8f", 0, 0.2647, 0.6067]], "relaxed_in": "r²SCAN+rVV10", "starting_structure": "a calculated one from the Alexandria database"}, "ground_state": {"method": "r²SCAN+rVV10", "program": "dft", "energy_above_hull_meV_per_atom": 0}, "notes_on_the_results": {"notes": ["By their coarse meshes of k-points, the list's energies can be several meV off.", "The magnetic order is undecided, since the lowest states are too close to rank with confidence. One of them has a net moment of 1.0 μB per formula unit, and the values are for another. Spins are opposed in all of the Ce–Ce pairs at 4.30 Å and in none at 4.35 Å. The spins form alternating (001) layers, 1.9 to 5.5 Å apart. The pairs that Se bridges at over 140° are Ce–Se–Ce at 6.12 Å (180°), all opposed.", "This is the lowest state found from 14 collinear starts. The list's distances and energies, per Ce, are from rougher runs with fewer k-points, on the structure relaxed from parallel spins. With the full k-points, and relaxed only where that promised a gain, this state lies 1.3 meV per Ce below parallel spins. Relaxing this order promised next to no gain, so its structure is the one to which the parallel start relaxed. The gap depends on the order: in r²SCAN+rVV10 and on the same k-points, another state, with a net moment of 1.0 μB per formula unit, has a gap that is 0.12 eV narrower. The list leaves out further states, from −0.9 up."]}}